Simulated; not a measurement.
{"material": "A free film of tetragonal (P4₂/nmc) ZrO2 with (110) faces, 6 layers of cations thick, at its crystal's own lattice, with 1 × (3 O replaced by 2 N) on each face of the cell", "series": ["A free film of tetragonal (P4₂/nmc) ZrO2 with (110) faces, 6 layers of cations thick, at its crystal's own lattice, with both faces ended alike. What changes is the ending.", "A free film of a compound in the phase tetragonal (P4₂/nmc) with (110) faces, 6 layers of cations thick, at its crystal's own lattice, with 1 × (3 O replaced by 2 N) on each face of the cell. What changes is the compound.", "A free film of ZrO2 with faces that come from the fluorite cube's {100}, 6 layers of cations thick, at its crystal's own lattice, with 1 × (3 O replaced by 2 N) on each face of the cell. What changes is the phase and its face."], "method": "Plane-wave PAW DFT in VASP 6.6.1, with static nuclei and a 600 eV cutoff, on a neutral periodic film of Zr12O18N4 with 14 Å of vacuum and a dipole correction. It was cut from the crystal's r²SCAN+rVV10 structure (indexed on a cell of 3.595, 3.595 and 5.204 Å at 90.0°, 90.0° and 90.0°), with a face of 5.084 × 5.204 Å at 90.0°. Energies are on a 2×2 k-mesh that is shifted off Γ. Levels are on a 2×2 one with Γ, which can miss a band's edge, and so are HSE06's energies, as differences from r²SCAN+rVV10's. One-shot HSE06 is HSE06's energy and levels on r²SCAN+rVV10's orbitals, without self-consistency. There is no vibrational energy, substrate or electrode. The learned potential PET-MAD, with an electrostatic term of ours, relaxed 628 arrangements of a face on 1 cut of the crystal, with the inside held, and then 56 whole films. It also relaxed 5 starts made from the forms that like films take at another thickness or strain, in a smaller cell or in a like compound. This film comes from such a start. With steps from PET-MAD, r²SCAN+rVV10 relaxed 4 structures, and this is the lowest that keeps the phase. The others ended +0.44, +0.45 and -0.89 eV from it. One that only DFT keeps may have little or no barrier against leaving its phase. No larger cell was searched, and no other phase unless this film or a like one fell into it. Every atom was free, with no symmetry. The other functionals' values are single points on that structure and on its crystal's. By our own marks, a film keeps its phase if at most a twentieth of its middle layers' bonds break, as few are new, and as vectors they lie within 0.3 Å of the crystal's on average, and keep 40% of the differences between their lengths. A bond that moves by over 1.2 Å counts as broken.", "known_errors": ["We have no measured energy for this sort of ending.", "The crystals' ionisation energies in HSE06, one-shot or self-consistent, against 9 from photoemission on oxides and GaN: 7% off on average (our mark is 10%), and 3 are too large in size; the changes between them are 71% off (mark 50%), and 24 of 27 go the right way. This missed our marks.", "A search with twice the effort, from another seed, found a lower form, by over 0.02 J/m², in 3 of 34 films with an ending or moved ions that keep their phase. The largest gain was 0.09 J/m², or 8% of their mean surface energy.", "The records give the forms so found, but a film with no such start may have missed as much.", "In PBEsol, Quantum ESPRESSO's energies for each area differ from VASP's by 1.1% on average, in 82 of our bare films.", "On average over the 319 of our bare ZrO2 films that had both, one-shot HSE06 differs from self-consistent HSE06 by 0.2% in the energy for each area, +0.05 eV (+0.6%) in the ionisation energy and +0.12 eV (+2.4%) in the gap."], "doubts": ["Some of these results are doubtful; see the notes after them."], "thickness_at_the_crystal's_density_nm": 1.53, "r²SCAN+rVV10_phase": "Of the 48 bonds that its middle has as cut, it has broken 2, and it has made 0 new. As vectors they lie 0.28 Å from the crystal's, and have 91% of the differences between their lengths. The coordination there is 6.6. So it keeps its phase. It is only metastable, as another film that was found lies 0.89 eV a cell (74 meV per cation) lower in r²SCAN+rVV10, at the same lattice. Of the 48 bonds that that one's middle has as cut, it has broken 6, and it has made 0 new. As vectors they lie 0.62 Å from the crystal's, and have 33% of the differences between their lengths. The coordination there is 6.8. So it has left its phase, as it was cut. Of the compound's crystals that we calculated, each turned and strained to fit, the nearest to its middle is monoclinic (P2₁/c), with the atoms a root-mean-square 0.25 Å off, and the next is non-polar orthorhombic (Pbcn), at 0.31 Å. That is no close fit.", "energies": {"about": "The film's energy over that of its crystal and the gases, for the area of its two faces, so it's their mean. The cell takes up 4 NH3 and gives off 6 H2O, as free molecules at 0 K.", "surface_energy_J_per_m2": {"r²SCAN+rVV10": 5.158, "r²SCAN": 4.838, "PBEsol": 4.455, "LDA": 5.018, "one-shot HSE06": 4.439, "HSE06": 4.446, "spread_as_percent_of_the_main_value": 14}, "the_compound's_usual_phase": "monoclinic (P2₁/c)", "the_film's_energy_over_that_phase's_crystal_and_the_gases_meV_per_cation": {"r²SCAN+rVV10": 1480.3, "r²SCAN": 1411.1, "PBEsol": 1304.8, "LDA": 1435.6, "one-shot HSE06": 1318.2, "HSE06": 1318.8}, "its_own_crystal's_part_of_that_meV_per_cation": {"r²SCAN+rVV10": 60.9, "r²SCAN": 79.8, "PBEsol": 78.7, "LDA": 54.7, "one-shot HSE06": 96.6, "HSE06": 95.3}, "coverage": "3.78 × (3 O replaced by 2 N) per nm²", "energy_of_the_change_from_the_bare_film_eV": {"for": "each (3 O replaced by 2 N)", "r²SCAN+rVV10": 4.988, "r²SCAN": 4.894, "PBEsol": 4.344, "LDA": 4.732, "one-shot HSE06": 4.382, "HSE06": 4.395, "methods_agree_on_the_sign": "yes"}}, "r²SCAN+rVV10_stress": {"about": "The film's stress beyond its crystal's, as the mean of its two faces. It's positive where a face would shrink, and x is along the cell's first axis.", "surface_stress_N_per_m": {"xx": -0.81, "yy": 2.64, "xy": 0.03}}, "levels_eV": {"the_top's_vacuum_over_the_bottom's": {"r²SCAN+rVV10": -0.01, "r²SCAN": -0.01, "PBEsol": -0.01, "LDA": -0.01, "HSE06": -0.01}, "about_the_edges": "Against the vacuum beside each face. The film's own edges are its last filled and first empty levels, wherever in the film they lie. The crystal's edges are those of the bulk, placed by the mean potential at the middle layers' cations, so they leave out surface states and confinement.", "the_film's_own_edges": {"r²SCAN+rVV10": {"top": {"ionisation_energy": 6.77, "electron_affinity": 3.66}, "bottom": {"ionisation_energy": 6.77, "electron_affinity": 3.67}, "gap": 3.1}, "one-shot HSE06": {"top": {"ionisation_energy": 7.36, "electron_affinity": 3.27}, "bottom": {"ionisation_energy": 7.37, "electron_affinity": 3.28}, "gap": 4.09}, "HSE06": {"top": {"ionisation_energy": 7.36, "electron_affinity": 3.36}, "bottom": {"ionisation_energy": 7.37, "electron_affinity": 3.37}, "gap": 4.01}}, "the_crystal's_edges": {"r²SCAN+rVV10": {"top": {"ionisation_energy": 8.28, "electron_affinity": 3.7}, "bottom": {"ionisation_energy": 8.29, "electron_affinity": 3.71}, "gap": 4.58}, "one-shot HSE06": {"top": {"ionisation_energy": 9.0, "electron_affinity": 3.2}, "bottom": {"ionisation_energy": 9.01, "electron_affinity": 3.21}, "gap": 5.79}, "HSE06": {"top": {"ionisation_energy": 9.03, "electron_affinity": 3.33}, "bottom": {"ionisation_energy": 9.04, "electron_affinity": 3.34}, "gap": 5.7}}, "change_in_the_crystal's_ionisation_energy_from_the_bare_film_as_the_faces'_mean": {"r²SCAN+rVV10": 0.19, "one-shot HSE06": 0.18, "HSE06": 0.2, "methods_agree_on_the_sign": "yes"}, "a_triplet's_energy_over_this_state_in_r²SCAN+rVV10": "about 3.5. "}, "r²SCAN+rVV10_structure": {"about": "Coordinations are Hoppe's effective ones, with their weighted bond lengths. An anion's charge is Bader's, with its hydrogens'. A face's anions are those down to 1.2 Å under its outer layer of cations.", "space_group_within_0.05_A": "P2_1", "its_cut_leaves_two_like_faces": true, "the_crystal": {"coordination": 6.7, "bond_A": 2.156, "bader_charge_e": 2.69, "anions": ["8 O on 4 cations at 2.23 Å, -1.34 e"]}, "layers_of_cations_from_the_top": {"coordination": [4.9, 6.2, 6.6, 6.6, 6.2, 4.9], "bond_A": [2.093, 2.162, 2.148, 2.148, 2.162, 2.093], "bader_charge_e": [2.47, 2.59, 2.68, 2.68, 2.59, 2.47]}, "spacings_between_them_A": [2.482, 2.551, 2.516, 2.551, 2.482], "their_changes_from_the_crystal's_percent": [-2.4, 0.4, -1.0, 0.3, -2.3], "each_face's_anions_and_any_foreign_ones_inside": {"top": ["2 N on 4 cations at 2.21 Å, -1.72 e", "2 O on 2 cations at 2.03 Å, -1.29 e"], "bottom": ["2 N on 4 cations at 2.21 Å, -1.72 e", "2 O on 2 cations at 2.03 Å, -1.29 e"]}, "cell_A": [[5.084, 0.0, 0.0], [0.0, 5.204, 0.0], [0.0, 0.0, 28.9]], "fractional_positions": {"O": "0.2305 0.7876 0.7573; 0.7262 0.2863 0.7354; 0.2262 0.7983 0.6689; 0.6906 0.3332 0.6053; 0.2104 0.2282 0.5861; 0.2591 0.7257 0.5845; 0.7514 0.8215 0.5843; 0.7592 0.2133 0.5070; 0.7686 0.7014 0.5001; 0.2685 0.2989 0.4999; 0.2593 0.7870 0.4931; 0.2515 0.1791 0.4157; 0.7591 0.2745 0.4156; 0.7102 0.7719 0.4140; 0.1903 0.6674 0.3947; 0.7254 0.2019 0.3312; 0.2254 0.7141 0.2645; 0.7292 0.2130 0.2427", "Zr": "0.0000 0.0162 0.7180; 0.4585 0.5606 0.7174; 0.0119 0.5303 0.6334; 0.4816 0.0021 0.6302; 0.5194 0.5012 0.5465; 0.0282 0.9854 0.5406; 0.5281 0.0149 0.4594; 0.0193 0.4991 0.4536; 0.9813 0.9983 0.3698; 0.5116 0.4700 0.3666; 0.9578 0.4397 0.2826; 0.4993 0.9841 0.2820", "N": "0.2247 0.2932 0.6795; 0.7317 0.7856 0.6792; 0.2310 0.2148 0.3208; 0.7242 0.7071 0.3206"}}, "notes_on_the_results": {"doubts": ["Any faces with which it leaves its phase are passed over, so its faces needn't be those that it has at other thicknesses.", "The bare film that its change counts from is only metastable, 0.54 J/m² over one that has left the phase, in r²SCAN+rVV10.", "No barrier towards the lower film was calculated, so this one may only rest on a shoulder on the way there."]}, "run_times": ["a crystal's r²SCAN+rVV10 relaxation in VASP, with steps from PET-MAD, 10 runs (12 to 24 atoms): 274 to 1,537 s each on 16 vCPUs (AMD EPYC, Intel Xeon).", "a search of the faces with the learned potential PET-MAD, 5 runs (34 to 36 atoms): 129 to 454 s each on 16 vCPUs (AMD EPYC, Intel Xeon).", "a film's r²SCAN+rVV10 relaxation in VASP, with steps from PET-MAD, 8 runs (34 to 36 atoms): 524 to 2,194 s each on 16 vCPUs (AMD EPYC, Intel Xeon).", "relaxations with the learned potential PET-MAD, 7 runs (34 to 36 atoms): 39 to 82 s each on 8 vCPUs (AMD EPYC, Intel Xeon).", "a film's single points in VASP, in r²SCAN+rVV10, r²SCAN, PBEsol and the LDA, with Bader's charges by critic2, 2 runs (34 to 36 atoms): 541 to 605 s each on 16 vCPUs (AMD EPYC, Intel Xeon).", "a film's r²SCAN+rVV10 single point in VASP, as a triplet (34 atoms): 1,471 s on 16 vCPUs (AMD EPYC).", "a film's one-shot HSE06 single point in VASP, after one in r²SCAN+rVV10, 2 runs (34 to 36 atoms): 319 to 372 s each on 16 vCPUs (AMD EPYC).", "a film's HSE06 single point in VASP, after one in r²SCAN+rVV10, 2 runs (34 to 36 atoms): 1,940 to 2,732 s each on 32 vCPUs (AMD EPYC).", "a crystal's single points in VASP, in r²SCAN+rVV10, r²SCAN, PBEsol and the LDA, with Bader's charges by critic2 (12 atoms): 221 s on 8 vCPUs (AMD EPYC).", "a crystal's one-shot HSE06 single point in VASP, after one in r²SCAN+rVV10, 3 runs (12 atoms): 158 to 197 s each on 8 vCPUs (AMD EPYC).", "a crystal's HSE06 single point in VASP, after one in r²SCAN+rVV10 (12 atoms): 736 s on 16 vCPUs (AMD EPYC).", "a crystal's single points in VASP, in r²SCAN+rVV10, r²SCAN, PBEsol and the LDA, with Bader's charges by critic2, 2 runs (12 atoms): 155 to 179 s each on 16 vCPUs (AMD EPYC).", "a crystal's HSE06 single point in VASP, after one in r²SCAN+rVV10, 2 runs (12 atoms): 952 to 1,148 s each on 32 vCPUs (AMD EPYC).", "a crystal's r²SCAN+rVV10 relaxation in VASP, with steps from PET-MAD, 2 runs (12 atoms): 330 to 446 s each on 8 vCPUs (Intel Xeon).", "a molecule's r²SCAN+rVV10 relaxation in VASP, and its single points in the other functionals, 2 runs (3 to 4 atoms): 344 to 457 s each on 16 vCPUs (AMD EPYC, Intel Xeon)."]}